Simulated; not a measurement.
{"what": "the In 3d XPS line, atom by atom", "series": ["the In 3d line in this stack, by the atom's bonds and depth, with typical atoms of the commonest and the most unlike bondings", "the In 3d line of In in each bonding at an interface, from that of the InP there, by the stack"], "stack": "Al₂O₃ on In-terminated InP(001)", "model": "The clean cell has 262 atoms and is 11.8 × 11.8 Å in the plane. It repeats 19 Å of InP and 13 Å of amorphous Al₂O₃, with no vacuum. The cell is a periodic stack of 19 Å of InP(001), at its own r²SCAN lattice in the plane, and 13 Å of amorphous Al₂O₃, of about 3.2 g/cm³. The channel's two faces have 34 In–O and 2 In–H bonds. The film has just enough oxygen to close every shell. The learned potentials NEP89 and PET-MAD melted the film and cooled it over about 140 ps, with restraints that kept the faces' chosen bonds, the layers and a small dipole, and kept it from crystallising. It was chosen from several such quenches for a clean gap and a weak field in the channel, in r²SCAN, as Al₂O₃ on cation-terminated In₀.₅Ga₀.₅As(001), whose elements were then changed. r²SCAN made and undid 12 defects in it, to let it settle, and relaxed its atoms and its period. A real interface has many local structures, and this is only one model. The disorder of so small a cell leaves a built-in field of about 0.5 V/nm in the film, in HSE06, which shifts its levels with depth.", "method": "XPS binding energies by ΔSCF in VASP 6.6.1, with plane waves to 420 eV and PAW potentials, in the screened hybrid HSE06, the meta-GGA r²SCAN and the GGA PBEsol, each self-consistent. A binding energy is the total energy with one core electron taken from one atom, less the ground state's, with the atoms held. The valence electrons relax about the hole. The hole is spherical and has no spin, and the other core electrons are frozen, so there are no multiplets, spin–orbit splittings, satellites or widths. The structures were relaxed beforehand in our DFT code's HSE06. The runs have the one k-point (¼, ¼, ¼). The electron leaves the cell, and the hole's periodic images are removed by this study's own solution of Komsa and Pasquarello's model, with the layers' calculated optical permittivities. That leaves a lone hole at its nearest interface, with the thick layer on each side going on for ever, and with any layer of under 8.5 Å between them as it is. No layer has free carriers. The PAW files are Al_GW, H, In_d, O and P_GW. VASP's warning from BRMIX comes once, as a charged cell's run starts from neutral atoms' densities, and is harmless there. Where mixing didn't settle, a run went on by direct minimisation, and any error from FEXCP is that first try's.", "known_errors": "Against measurements, this study's HSE06 values (r²SCAN's at metals) were off on average by 0.32 eV (28.4%) in 55 shifts of atoms at interfaces or defects (with the right sign in 50 of the 51 of 0.3 eV or more), 0.33 eV (12.1%) in 16 shifts between layers (with the right sign in 16 of the 16 of 0.3 eV or more) and 0.42 eV (42% of a typical shift of 1 eV) in 38 lines counted from another element's or from a metal's Fermi level. Our marks are 25% with nine right signs in ten for each of the first two groups, and 0.5 eV for the third. By those, the first misses. Without GeO₂'s values, whose miss led us to change Ge's PAW file, the first group was 0.29 eV (26.6%) off, and the first misses. 49 more measured values have no calculated one. A measured peak's assignment to a bonding is itself often inferred, and some were measured on another shell, as Ga's and Ge's 3d. Of the shifts in the first two groups, In's 2 were 0.20 eV (41%) off, too small. As a test of the frozen core, HSE06's shifts between gas molecules were set against all-electron ΔSCF in PySCF: In 3d was, in one shift, within 0.01 eV (1%). In r²SCAN, a cell of twice the area moved six shifts in three clean stacks by up to 0.04 eV (4% of a shift of 1 eV), and a 4 × 4 mesh of k-points by up to 0.01. A shift between two layers includes this model's interface dipole. Its error can only be judged from the band offsets, which have the functional's own error too. In our DFT code's HSE06 its barrier for electrons from the valence edge of InP into amorphous Al₂O₃, as a mean over its interfaces, is 0.16 eV (4%) over the median of 2 laboratories' measurements, which span 0.6 eV.", "conventions": "A shift is positive where the binding energy is higher, and counts from a layer's mean line in the clean stack: In 3d from that of the InP. A mean line is that of the layer's regular inner atoms, with their mean initial state and the mean screening of up to three of them. A shift's initial-state part is that of the core's Kohn–Sham level in the ground state, and its final-state part is the rest, which comes from how the hole is screened. Each binding energy is calculated as a difference from the same line in a gas. A shift uses no measured value. The valence edge of InP is its bulk's, at the layer's middle in the clean stack, in each functional's own bands, and a crystal's includes spin–orbit coupling. Its distance from this cell's last filled level is our DFT code's, with r²SCAN's for PBEsol. A measurement from the Fermi level is higher by that level's height over the edge. An IAO charge is an atom's charge in our DFT code's intrinsic atomic orbitals, in HSE06, without the hole. Atoms keep their numbers in the clean stack. A depth counts from the plane that divides two layers, which an interface's own atoms can lie on either side of. Interface 1 is the upper cation-terminated (001) face of InP under Al₂O₃. Interface 2 is the lower cation-terminated (001) face of InP under Al₂O₃.", "mean_lines": [{"line": "In 3d", "layer": "InP", "inner_atoms": 40, "of_which_a_hole_counts_in_the_mean": 1, "shift_eV": "the zero", "In 3d binding energy from the valence edge of InP, less that of gaseous InCl₃ from the vacuum, eV": {"HSE06": -9.76, "r²SCAN": -9.52, "PBEsol": -9.26}, "standard_deviation_of_their_initial_state_shifts_in_PBEsol_eV": 0.05, "slope_of_the_layer's_initial_state_shifts_along_z_in_PBEsol_eV_per_nm": 0.08, "part of the line that is screening by the other layers, in the continuum model, eV": 0.02}], "atoms_with_a_hole": [{"atom": "In99", "place": "0.2 Å into the InP from interface 1", "bonds_angstrom": {"O105": 2.052, "O111": 2.144, "O184": 2.37, "P89": 2.611, "P96": 2.82}, "iao_charge": 1.0, "In 3d shift, eV": {"HSE06": 0.4, "r²SCAN": 0.34, "PBEsol": 0.22}, "parts_of_PBEsol's_shift_eV": {"initial_state": -0.2, "final_state": 0.42}}, {"atom": "In1", "place": "0.3 Å into the InP from interface 2", "bonds_angstrom": {"O119": 2.061, "O251": 2.144, "O121": 2.345, "P9": 2.573, "P16": 2.727}, "iao_charge": 0.93, "In 3d shift, eV": {"HSE06": -0.04, "r²SCAN": -0.05, "PBEsol": -0.11}, "parts_of_PBEsol's_shift_eV": {"initial_state": -0.59, "final_state": 0.48}}, {"atom": "In2", "place": "0.5 Å into the InP from interface 2", "bonds_angstrom": {"H122": 1.741, "O118": 2.136, "P9": 2.561, "P10": 2.635}, "iao_charge": 0.62, "In 3d shift, eV": {"HSE06": -0.31, "r²SCAN": -0.29, "PBEsol": -0.31}, "parts_of_PBEsol's_shift_eV": {"initial_state": -0.66, "final_state": 0.35}}, {"atom": "In5", "place": "0.7 Å into the InP from interface 2", "bonds_angstrom": {"O125": 2.072, "O120": 2.095, "P12": 2.523, "P13": 2.542}, "iao_charge": 0.86, "In 3d shift, eV": {"HSE06": 0.11, "r²SCAN": 0.07, "PBEsol": 0.04}, "parts_of_PBEsol's_shift_eV": {"initial_state": -0.33, "final_state": 0.37}}, {"atom": "In51", "place": "9.4 Å into the InP from interface 2", "bonds_angstrom": {"P48": 2.553, "P59": 2.555, "P43": 2.556, "P64": 2.557}, "iao_charge": 0.32, "In 3d shift, eV": {"HSE06": 0.0, "r²SCAN": 0.0, "PBEsol": 0.0}, "parts_of_PBEsol's_shift_eV": {"initial_state": 0.0, "final_state": 0.0}}], "agreement_of_the_functionals_on_those_shifts": {"margin": 0.1, "all methods": {"on_each_atom's_sign": {"agree": 2, "disagree": 0, "too_close_to_tell": 3}, "on_each_pair's_order": {"agree": 8, "disagree": 0, "too_close_to_tell": 2}}, "r²SCAN against HSE06": {"on_each_atom's_sign": {"agree": 2, "disagree": 0, "too_close_to_tell": 3}, "on_each_pair's_order": {"agree": 8, "disagree": 0, "too_close_to_tell": 2}, "mean_difference": -0.018, "mean_absolute_difference_as_percent_of_the_mean_size": 15.1, "mean_absolute_difference_in_changes_between_atoms_as_percent_of_their_mean_size": 12.7}, "PBEsol against HSE06": {"on_each_atom's_sign": {"agree": 2, "disagree": 0, "too_close_to_tell": 3}, "on_each_pair's_order": {"agree": 8, "disagree": 0, "too_close_to_tell": 2}, "mean_difference": -0.064, "mean_absolute_difference_as_percent_of_the_mean_size": 37.2, "mean_absolute_difference_in_changes_between_atoms_as_percent_of_their_mean_size": 27.4}}, "PBEsol's initial-state shifts of all the In atoms, with no hole": [{"layer": "InP", "bonded_to": "two P, one H and one O", "atoms": 2, "mean_eV": -0.49, "range_eV": [-0.66, -0.33]}, {"layer": "InP", "bonded_to": "three O and two P", "atoms": 3, "mean_eV": -0.31, "range_eV": [-0.59, -0.13]}, {"layer": "InP", "bonded_to": "two O and two P", "atoms": 11, "mean_eV": -0.28, "range_eV": [-0.96, -0.01]}, {"layer": "InP", "bonded_to": "four P", "atoms": 40, "mean_eV": 0.0, "range_eV": [-0.12, 0.09]}], "median minutes for one hole on 32 CPUs, with each functional starting from the last one's orbitals": {"PBEsol": 5.7, "r²SCAN": 5.8, "HSE06": 32.7}, "run_times": ["single points of the ground state in VASP, in PBEsol, then r²SCAN, then HSE06 (262 atoms): 5,622 s on 32 vCPUs (AMD EPYC).", "single points with a core hole in VASP, in PBEsol, then r²SCAN, then HSE06, 5 runs (262 atoms): 2,292 to 3,169 s each on 32 vCPUs (AMD EPYC, Intel Xeon)."]}